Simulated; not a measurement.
{"formula": "La2CoO4", "space_group": "Cmce", "property": "magnetic ordering temperature, exchange couplings and magnons", "method": {"name": "r²SCAN linear response, with a classical Monte Carlo", "program": "The DFT code and UppASD 6.0.2", "known_error": "On insulators it came within a fifth of the measured ordering temperature for 10 of 16 in our first test, but within a quarter for only 3 of 11 in a second, where it gave 0.5 to 5 times the measured one."}, "notes": ["These values belong to the calculated collinear order, which may well not be the real one, and another order would have others.", "The spins are turned slightly, with all the electrons free to relax, and the energy is mapped on E = −Σ J e·e over pairs of unit vectors, so a positive J favours parallel spins.", "The response is on a k-mesh of 135 points, with 152 empty bands and a smearing of 0.05 eV.", "The response leaves out the U with which the crystal was relaxed.", "The Curie–Weiss temperature is much rougher than an ordering temperature, and can have the wrong sign where couplings compete.", "A coupling's neighbours are the number of such pairs that an atom of its first site has, on average.", "With the same couplings, quantum spins S would have mean-field and Curie–Weiss temperatures (S + 1)/S times as large as these classical ones.", "The remaining notes are on the crystal's structure and ground state.", "In our tests on oxides, the gap in r²SCAN with a U missed measured ones by 0.5 eV on average, and was about as often too wide as too narrow.", "r²SCAN+U can choose the wrong magnetic order, or give one to a crystal that really has none."], "caution": "Some of these results are doubtful; see the notes after them.", "values": {"neel_temperature_K": 173, "mean_field_temperature_K": 326, "curie_weiss_temperature_K": -247, "model_keeps_the_order": true, "magnon_bandwidth_meV": null, "mean_spins_with_what_they_induce_μB": {"Co": 2.83}, "chief_couplings": [{"pair": "Co–Co", "distance_Å": 3.94, "neighbours": 4, "spins": "opposed", "J_meV": -18.2}, {"pair": "Co–Co", "distance_Å": 5.46, "neighbours": 2, "spins": "parallel", "J_meV": 1.1}, {"pair": "Co–Co", "distance_Å": 5.67, "neighbours": 2, "spins": "parallel", "J_meV": 2.1}, {"pair": "Co–Co", "distance_Å": 6.86, "neighbours": 4, "spins": "parallel", "J_meV": -0.11}, {"pair": "Co–Co", "distance_Å": 7.88, "neighbours": 4, "spins": "parallel", "J_meV": 1.1}]}, "measured": ["The measured magnetic order is antiferromagnetic (quoted by Jacobs et al., Journal of the American Chemical Society, 2026).", "The measured Néel temperature is 275 K, on a single crystal (quoted by Scott et al., Chemistry of Materials, 2022).", "A real order can be non-collinear, or repeat over a longer distance than any of the few arrangements that are calculated.", "Measured: Néel temperature 274.7 K (single crystal, neutron diffraction)."], "structure": {"cell": {"a": 5.465, "b": 12.581, "c": 5.672}, "sites": [["La", "8f", 0, 0.1379, 0.4839], ["Co", "4a", 0, 0, 0], ["O", "8e", 0.25, 0.484, 0.25], ["O", "8f", 0, 0.1814, 0.0653]], "relaxed_in": "r²SCAN+U (U = 2.3 eV on Co)", "starting_structure": "a calculated one from the Open Quantum Materials Database"}, "ground_state": {"method": "r²SCAN+U", "program": "dft", "energy_above_hull_meV_per_atom": 13, "magnetic_order": "antiferromagnetic"}, "notes_on_the_results": {"notes": ["In this calculation it is an insulator.", "All of one atom's couplings add up to: Co +84.1 meV. In such a sum each counts as positive where it favours this order. The model fades them out between 7 and 14 Å, and each sum is of the faded ones, though the chief couplings are given whole. In the model, parallel spins lie 74 meV per spin above this order, with the structure held.", "Cooled in UppASD, the model ends in another collinear order, 0.17 meV per spin below this order. That gain is only 0.4% of the cooled state's energy. In that state the Co–Co pairs at 6.86 Å that are parallel in this order have a mean cosine of −1.00, and the Co–Co pairs at 6.90 Å that are opposed in this order have a mean cosine of +1.00. It differs only in how its layers are stacked, so it counts as the same.", "In one direction its order has next to no stiffness, since its layers or chains are hardly coupled or since couplings cancel, and a lone layer or chain of such spins never quite orders. So the Monte Carlo's figure is only an estimate: the temperature at which the order spreads across the finite sample that was simulated, or across one of its layers. Whether and where the real crystal orders would depend on its anisotropy and on quantum fluctuations, which are left out.", "Since this order isn't stable in the model, it has no magnons."]}, "run_times": {"this_property": ["r²SCAN single point (14 atoms, 96 k-points, spin-polarised, light settings): 29 s on 4 vCPUs (AMD EPYC).", "r²SCAN single point with exchange couplings (14 atoms, 135 k-points, spin-polarised): 4.2 min on 16 vCPUs (AMD EPYC).", "UppASD, classical Heisenberg Monte Carlo temperature scan with the model's ground state (2 spins and 122 couplings per cell, supercells of some thousands of spins): 55 s on 16 vCPUs (AMD EPYC).", "Together these used 84 vCPU-minutes."]}}